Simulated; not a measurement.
{"formula": "K2VBr2Cl4", "space_group": "I4/m", "property": "magnetic ground state among collinear orders", "method": {"name": "r²SCAN+U+rVV10 (U = 1 eV on V)", "program": "dft", "known_error": "On oxides and halides with a U in our tests, it told rightly whether a magnet has a net moment or is an antiferromagnet in 158 of 184, missed measured ordered moments by 0.3 μB on average, and gave an order to 10 of 11 that really have none. Its competing phases and elements may have used any of our builds. Put on one zero, their energies agreed within 0.13 meV per atom in nine of ten, but about one magnetic run in fifty ended in another state."}, "notes": ["The moments are spins alone, and a site's is that within a sphere whose radius is about 0.4 of its atom's shortest bond.", "In our tests on five chlorides and bromides, the gap in r²SCAN with a U was up to 1.5 eV too narrow.", "A U can give moments to a compound with one d electron that really has none, as it does the metal SrVO₃, and VO₂, whose ions really pair.", "With a U, an order of the d orbitals can distort a crystal far more than it really does."], "caution": "Some of these results are doubtful; see the notes after them.", "structure": {"cell": {"a": 6.772, "c": 10.409}, "sites": [["K", "4d", 0, 0.5, 0.25], ["V", "2a", 0, 0, 0], ["Br", "4e", 0, 0, 0.2422], ["Cl", "8h", 0.1903, 0.2813, 0]], "relaxed_in": "r²SCAN+U+rVV10 (U = 1 eV on V)", "starting_structure": "a calculated one, made by putting other elements into a structure from the Materials Project or the Crystallography Open Database and relaxing it with the learned potential PET-OMat"}, "values": {"magnetic_order": "ferromagnetic", "kind_of_order_is_decided_in_this_method": false, "net_moment_μB_per_formula_unit": 1.0, "magnetisation_T": 0.049, "site_moments_μB": {"V": 0.98}, "list_of_orders": [{"order": "parallel spins", "energy_meV_per_magnetic_atom": 0}, {"order": "spins opposed in half of the V–V pairs at 6.77 Å and half at 7.07 Å", "energy_meV_per_magnetic_atom": 0.3}, {"order": "spins opposed in all of the V–V pairs at 6.77 Å and half at 7.07 Å", "energy_meV_per_magnetic_atom": 0.6}, {"order": "spins opposed in none of the V–V pairs at 6.77 Å and all at 7.07 Å", "energy_meV_per_magnetic_atom": 0.7}]}, "ground_state": {"method": "r²SCAN+U+rVV10", "program": "dft", "energy_above_hull_meV_per_atom": 12}, "notes_on_the_results": {"notes": ["By their coarse meshes of k-points, the list's energies can be several meV off.", "The lowest orders that were compared lie within 1 meV per magnetic atom of each other, so in this method the crystal would order only below about 10 K, if at all, unless other pairs of spins couple more strongly.", "The crystal's relaxation moved far from the starting structure.", "The crystal's relaxation began in space group Fmmm with 9 atoms in the primitive cell, and didn't keep that symmetry.", "The magnetic order is undecided, since the lowest states are too close to rank with confidence. One of them has opposed spins and no net moment, and the values are for another.", "This is the lowest state found from nine collinear starts. The list's distances and energies, per V, are from rougher runs with fewer k-points, on the structure relaxed from parallel spins. With the full k-points, and relaxed only where that promised a gain, the best other state lies 0.3 meV per V higher. The gap depends on the order: in r²SCAN+U+rVV10 and on the same k-points, another state, with opposed spins and no net moment, has a gap that is 0.22 eV wider. The list leaves out the state without moments, which lies at +834.", "The electrons with a U may settle in several states, and this is the lowest that a search found in this cell. The orbitals with a U have less symmetry than the starting structure, and the atoms were free to follow."]}}